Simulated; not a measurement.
{"formula": "ZrZn2", "space_group": "Fd-3m", "property": "the elastic constants, and the bulk, shear and Young's moduli, in a hybrid", "method": {"name": "small strains in a hybrid, starting from the crystal as relaxed in HSEsol", "program": "dft", "run_in": "HSEsol", "in_general": "The crystal is strained slightly along each independent direction, in the hybrid that relaxed it and its own magnetic order. Each cell's atoms are relaxed on a coarse k-mesh, and r²SCAN's change of stress on a fine one corrects for that, except in a magnetic or correlated insulator, or where a strain nearly closes r²SCAN's gap. The moduli are Hill's means at 0 K. The DFT code relaxes the crystal and each strained cell's atoms, and gives the stresses. Our own scripts combine them and fit the constants.", "caveats": ["Those differ slightly, which adds to the error of any difference between the runs, and can by itself fail a check."]}, "caution": "Some of these results are doubtful; see the notes after them.", "values": {"bulk_modulus_in_GPa": 115, "shear_modulus_in_GPa": 77, "Young's_modulus_in_GPa": 189}, "structure": {"origin_choice": 2, "cell": {"a": 7.322}, "sites": [["Zr", "8a", 0.125, 0.125, 0.125], ["Zn", "16d", 0.5, 0.5, 0.5]], "relaxed_in": "HSEsol", "starting_structure": "a measured one from the Crystallography Open Database"}, "notes_on_the_results": {"notes": ["The DFT code strained the relaxed crystal in HSEsol. Its largest moment is 0.66 μB. Its stresses are corrected for a coarse k-mesh by runs of r²SCAN. r²SCAN has next to no gap there, so that correction is rough. HSE06 is poor for d metals. In a magnetic alloy or element, HSEsol has several states of the d orbitals, and one of lower symmetry may lie below this one. In our tests in HSE06 one did in four of eight such metals, by 0.04 to 0.21 eV per atom.", "Elastic constants in GPa (atoms relaxed under strains of about 2%): C₁₁ = 211, C₁₂ = 66.6, C₄₄ = 80.3.", "A polycrystal, by Hill's mean: bulk modulus 115 GPa, shear modulus 77.0 GPa, Young's modulus 189 GPa, Poisson's ratio 0.23.", "With 216 k-points on the coarse mesh in place of 125, the bulk and shear moduli are 115 and 76.9 GPa, and single strains' stiffnesses move by up to 1%.", "Held at the hybrid's lattice and not its own, and with its atoms relaxed, r²SCAN gives a bulk modulus of 120 GPa and a shear modulus of 75.6 GPa."], "on_the_method": {"caveats": ["The DFT code strained the relaxed crystal in HSEsol. Its largest moment is 0.66 μB. Its stresses are corrected for a coarse k-mesh by runs of r²SCAN.", "With 216 k-points on the coarse mesh in place of 125, the bulk and shear moduli are 115 and 76.9 GPa, and single strains' stiffnesses move by up to 1%.", "r²SCAN has next to no gap there, so that correction is rough. HSE06 is poor for d metals. In a magnetic alloy or element, HSEsol has several states of the d orbitals, and one of lower symmetry may lie below this one. In our tests in HSE06 one did in four of eight such metals, by 0.04 to 0.21 eV per atom."]}}, "run_times": {"this_calculation": ["r²SCAN relaxation in a fixed cell for the elastic constants, 3 runs (6 atoms, 13×13×13 k-mesh, spin-polarised): from 13 s (1 step) to 1.9 min (3 steps) on 16 vCPUs, summing to 3.0 min.", "HSEsol relaxation in a fixed cell for the elastic constants, 3 runs (6 atoms, 5×5×5 k-mesh, spin-polarised): from 29 s (1 step) to 1.9 min (3 steps) on 16 vCPUs, summing to 4.3 min.", "r²SCAN single point for the elastic constants, 5 runs (6 atoms, spin-polarised): from 4 s (5×5×5 k-mesh) to 8 s (6×6×6 k-mesh) on 4 vCPUs (AMD EPYC), summing to 32 s.", "r²SCAN single point for the elastic constants (6 atoms, 13×13×13 k-mesh, spin-polarised): 23 s on 4 vCPUs (AMD EPYC).", "r²SCAN single point for the elastic constants, 2 runs (6 atoms, 13×13×13 k-mesh, spin-polarised): 19 to 39 s each on 16 vCPUs.", "HSEsol single point for the elastic constants, 2 runs (6 atoms, 6×6×6 k-mesh, spin-polarised): 1.7 to 2.4 min each on 16 vCPUs (Intel Xeon).", "Together these used 3.3 vCPU-hours."]}}